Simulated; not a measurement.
{"formula": "NaPu(CO3)2", "space_group": "Pmc2_1", "property": "effective masses", "method": {"name": "r²SCAN without spin–orbit coupling or phonons, as the bare bands' conductivity masses, averaged over each edge's carriers at 300 K", "program": "The DFT code and BoltzTraP2 26.3.1"}, "notes": ["A carrier's mass is the harmonic mean over directions.", "The distance to the next band is the least at one k-point, among the states within 0.1 eV of the edge.", "A density-of-states mass is that of one band with both spins which would hold as many carriers.", "The moments are held in their order, which a real crystal may have lost at 300 K. Another order, even of nearly the same energy, can halve or double a heavy mass.", "Values are capped at 50 mₑ. A heavier mass is only rough, and the interpolation's noise can make it far too light.", "The magnetic cell is 4 times as large as the crystal's primitive cell. That folds the bands, so the next band can be the same one, brought from another wavevector.", "In reality an actinide's 5f bands are much changed by spin–orbit coupling and by correlation, which are left out, so the figures for any edge that is made of them are only a rough guide.", "The remaining notes are on the crystal's structure and ground state.", "A partly filled 5f shell has several states in r²SCAN, and a calculation can end in one that is up to 0.1 eV per atom above the lowest, with another gap and another ranking of the magnetic orders.", "r²SCAN puts the filled 5f levels of plutonium too high and the empty ones too low, so the real gap may be much wider than r²SCAN's, as it was by 1.5 to 2 eV in our tests of three dioxides.", "The ground state's band edges weren't searched for again with spin–orbit coupling, so its gap with that may be too wide. The ground state's two gaps alone don't show whether spin–orbit coupling has inverted the bands.", "With spin–orbit coupling a gap in r²SCAN is usually too narrow, unless the bands are inverted, so it needn't be nearer the real one than the gap without.", "r²SCAN can choose the wrong magnetic order, or give one to a crystal that really has none."], "caution": "Some of these results are doubtful; see the notes after them.", "values": {"electron_mass_mₑ": 45, "electron_masses_by_direction_mₑ": {"along b": 29, "along c": 32, "along a": "over 50"}, "electron_density_of_states_mass_mₑ": 11, "effective_density_of_conduction_states_at_300_K_per_cm3": 9e+20, "distance_to_the_next_conduction_band_of_its_spin_eV": 0.0, "distance_to_the_conduction_bottom_of_the_other_spin_eV": 0.19, "hole_mass_mₑ": 35, "hole_masses_by_direction_mₑ": {"along b": 14, "along c": "over 50", "along a": "over 50"}, "hole_density_of_states_mass_mₑ": 10, "effective_density_of_valence_states_at_300_K_per_cm3": 8.1e+20, "distance_to_the_next_valence_band_of_its_spin_eV": 0.0, "distance_to_the_valence_top_of_the_other_spin_eV": 0.21}, "structure": {"cell": {"a": 5.108, "b": 6.392, "c": 7.092}, "sites": [["Na", "2a", 0, 0.0263, 0], ["Pu", "2b", 0.5, 0.3616, 0.3041], ["C", "2a", 0, 0.4685, 0.9673], ["C", "2b", 0.5, 0.0833, 0.7155], ["O", "2a", 0, 0.354, 0.3823], ["O", "2b", 0.5, 0.2654, 0.6377], ["O", "4c", 0.2208, 0.3806, 0.0034], ["O", "4c", 0.2865, 0.0133, 0.2529]], "relaxed_in": "r²SCAN", "starting_structure": "a guess, made by putting other elements into another crystal's structure, and relaxing or resizing it with learned potentials"}, "ground_state": {"method": "r²SCAN", "program": "dft", "energy_above_hull_meV_per_atom": 0, "magnetic_order": "ferrimagnetic"}, "notes_on_the_results": {"notes": ["Electrons: 29.1 mₑ along b, 31.6 along c and over 1500 along a, with a harmonic mean of 44.9. Their density-of-states mass, that of one band with both spins which would hold as many carriers as all their valleys do, is 10.9 mₑ. At the edge's own wavevector, the next band of its spin lies 0.09 eV higher. Among the states within 0.1 eV of the edge, that vertical distance falls to zero. The other spin's edge lies about 0.19 eV higher.", "Holes: 14.2 mₑ along b, 62 along c and over 8300 along a, with a harmonic mean of 34.7. Their density-of-states mass, that of one band with both spins which would hold as many carriers as all their valleys do, is 10.1 mₑ. Two bands of one spin meet at the edge, to within 5 meV. The other spin's edge lies about 0.21 eV lower.", "The gap of these bands, 0.70 eV, is well under HSE06's, 3.33, so their edges may be other states than the real ones, or have other shapes.", "A check of the slopes at some points suggests that the interpolation makes the electrons about 8% too heavy.", "The remaining notes are on the crystal's structure and ground state.", "The ground state's moments on plutonium are the spins alone, without the orbital moments that spin–orbit coupling brings. The real moments on plutonium, and their order, may be quite different, or they may vanish.", "Its opposed Pu moments are equal, as in an antiferromagnet, and it counts as ferrimagnetic only because the cell that was calculated lacks the symmetry that relates their sites in the structure that is given.", "In its magnetic order, a distortion shifts atoms by up to 0.03 Å, which is averaged out in the structure that is given."], "on_the_method": {"known_error": "We have no test on magnets or on bands as narrow as its electrons' and holes', whose masses depend strongly on the functional, and whose real carriers often hop as small polarons."}}, "run_times": {"this_property": ["r²SCAN single point with band energies, 7 runs (80 atoms, 50 k-points, spin-polarised): from 13 min (bands at 21 k-points) to 58 min (bands at 160 k-points) on 16 vCPUs, summing to 4.2 h.", "BoltzTraP2, band interpolation and Boltzmann transport (80 atoms, 32 bands, 76 irreducible k-points): 6 s on 4 vCPUs (Intel Xeon).", "Together these used 67 vCPU-hours."]}}